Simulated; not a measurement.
{"material": "amorphous As₃₁Ge₂₇Te₄₂", "nominal_atomic_percent": {"As": 31.0, "Ge": 27.0, "Te": 42.0}, "how_its_cells_were_made": "A learned potential (a NEP) cooled 6 melts of about 100 atoms (starting temperature 1200 K) at 0.7 K/ps, under 0.3 GPa, and another, PET-MAD, annealed them. VASP, in r²SCAN+rVV10 without spin, then relaxed each glass's atoms and volume at 0 K. The melts were cooled under a load, which was chosen to bring six trial glasses near their measured densities. So fast a quench leaves more disorder than a real glass has, and the composition may really crystallise or unmix.", "cell": "Number 5 of 6. One cell's values scatter about the glass's.", "atoms_in_the_cell": {"As": 30, "Ge": 26, "Te": 41}, "structure": {"method": "A learned potential's quench, last relaxed in r²SCAN+rVV10 by our DFT code.", "cubic_cell_side_angstrom": 14.25, "positions_angstrom": {"As": [[0.99, 13.38, 4.59], [2.21, 13.1, 8.02], [10.87, 10.69, 13.94], [6.41, 7.76, 4.73], [11.32, 1.99, 10.6], [1.8, 4.69, 8.99], [6.12, 0.68, 10.49], [3.86, 5.37, 3.03], [5.73, 9.64, 6.12], [13.97, 3.99, 10.18], [7.32, 6.12, 6.34], [7.34, 2.77, 9.73], [10.25, 7.43, 4.29], [2.54, 2.55, 11.9], [12.78, 3.6, 4.16], [14.01, 0.22, 10.7], [3.0, 2.49, 9.32], [8.08, 12.1, 1.58], [12.18, 3.3, 8.62], [1.24, 8.68, 2.75], [2.49, 11.4, 4.21], [6.08, 11.28, 2.75], [12.37, 8.02, 5.48], [4.05, 7.58, 4.1], [0.96, 7.42, 0.57], [13.3, 5.32, 2.49], [5.37, 13.56, 3.42], [2.82, 0.16, 5.98], [3.37, 13.64, 1.91], [4.34, 12.57, 5.44]], "Ge": [[1.85, 8.18, 10.88], [6.91, 4.3, 4.65], [6.48, 0.93, 6.73], [12.15, 11.97, 6.41], [5.39, 4.32, 10.21], [10.93, 14.2, 6.15], [0.35, 12.19, 6.68], [12.58, 1.97, 2.35], [9.58, 7.13, 12.31], [12.41, 3.65, 12.79], [9.43, 3.66, 10.75], [8.45, 10.41, 14.1], [1.19, 0.86, 8.84], [8.93, 1.0, 3.46], [0.5, 1.54, 1.28], [8.24, 11.7, 10.52], [1.7, 0.21, 12.15], [5.44, 8.52, 8.29], [14.09, 7.01, 4.04], [5.2, 8.25, 1.85], [12.76, 6.16, 10.4], [4.64, 14.05, 14.01], [11.08, 11.92, 10.37], [7.07, 13.71, 0.05], [12.24, 10.28, 4.56], [0.9, 3.09, 4.99]], "Te": [[14.11, 8.07, 9.18], [7.86, 9.08, 9.29], [1.4, 9.45, 13.19], [13.85, 11.92, 10.32], [0.57, 3.59, 13.96], [11.06, 6.55, 1.92], [8.35, 0.01, 12.05], [3.72, 12.84, 11.88], [13.66, 1.66, 7.09], [9.77, 9.94, 3.62], [4.9, 2.84, 5.28], [1.46, 9.85, 6.15], [3.46, 6.51, 0.53], [10.42, 14.21, 8.99], [6.57, 10.62, 12.31], [6.63, 6.15, 11.74], [6.37, 5.2, 2.23], [4.26, 10.64, 0.95], [1.39, 5.66, 5.66], [5.11, 5.86, 7.83], [0.54, 13.51, 0.06], [8.43, 4.46, 13.07], [6.55, 12.95, 8.81], [13.76, 10.62, 2.42], [10.9, 2.62, 0.45], [11.26, 14.05, 3.07], [7.33, 1.64, 1.52], [8.41, 9.94, 6.66], [9.43, 3.44, 4.34], [10.27, 5.88, 9.41], [8.44, 2.7, 7.36], [11.31, 9.45, 11.68], [11.2, 10.27, 8.14], [3.72, 9.74, 9.85], [2.75, 1.9, 2.57], [11.03, 13.16, 13.13], [4.78, 2.35, 13.27], [12.31, 6.45, 12.99], [2.61, 5.73, 11.35], [8.26, 13.49, 5.31], [8.39, 7.92, 0.51]]}}, "density": {"method": "The volume that VASP's r²SCAN+rVV10 gave after the learned potential's quench.", "known_error": "It was about 4% under the measured density in 32 chalcogenide glasses and films.", "g_per_cm3": 5.38}, "thermal_conductivity": {"method": "Calculated by the harmonic theory of Allen and Feldman, in r²SCAN+rVV10 without spin, by our plane-wave PAW DFT code. That relaxed the cell's atoms again at its volume, to 0.003 eV/Å, and found its force constants by perturbation theory, at 300 eV and Γ. They were interpolated to 4×4×4 wavevectors. The long-ranged forces of the Born charges are left out in this cell, where the filled and empty levels at that k-point, which may be a defect's, lie within 0.5 eV, and the levels there are smeared by 0.05 eV. A mode's diffusivity sums its couplings to the others by the heat flux, and we gave that sum's delta function a Gaussian's standard deviation of 0.36 meV, which is four spacings of the lower half of the modes. The modes have Bose–Einstein statistics, and the structure is frozen at every temperature. Anharmonicity, the long free paths of sound waves, any electrons' heat and a film's interfaces are left out.", "known_error": "It usually reads low, and it failed its check on changes. For about 35 chalcogenide glasses and films at room temperature, it gave a median of about 0.75 of the measured value, and 0.6 to 1.15 for eight in ten. Most bulk selenides read about 0.7, as did Ge₂Sb₂Te₅, the best-measured film, while one laboratory's films and two Te-rich glasses mostly read high. It followed the changes among bulk Ge–Ga–Se glasses, but among like tellurides it did worse than assuming none. Other temperatures are unchecked, and many such glasses soften or crystallise below 600 K.", "at_300_k_w_per_m_k": 0.155, "along_x_y_and_z_at_300_k_w_per_m_k": [0.152, 0.157, 0.157], "by_temperature_w_per_m_k": {"100 K": 0.143, "150 K": 0.15, "200 K": 0.153, "250 K": 0.154, "300 K": 0.155, "400 K": 0.156, "500 K": 0.156, "600 K": 0.157}}, "run_times": ["r²SCAN+rVV10 relaxation, perturbation theory and Allen–Feldman sums in our DFT code (97 atoms): 864 s on 16 vCPUs (AMD EPYC)."]}